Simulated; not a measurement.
{"formula": "HfAuZn2", "space_group": "P4/mmm", "property": "Mössbauer parameters", "of": {"nucleus": "197Au"}, "method": {"name": "r²SCAN", "program": "our DFT code", "known_error": "Those of linear gold(I) were 11 to 38% too small, and those of square-planar gold(III) up to 1.9 mm/s off, most of all where the measured one is near zero."}, "notes": ["Spin–orbit coupling is left out, which can move the gradients at and beside Hf and Au. In our tests it moved some heavy elements' by next to nothing, and Bi's in Bi₂Se₃ by over half.", "The line was fitted to shifts from −1.47 to +2.45 mm/s, so one outside that range may be further off."], "structure": {"cell": {"a": 4.017, "c": 4.194}, "sites": [["Hf", "1a", 0, 0, 0], ["Au", "1c", 0.5, 0.5, 0], ["Zn", "2e", 0, 0.5, 0.5]], "relaxed_in": "r²SCAN", "starting_structure": "a calculated one from the Alexandria database"}, "values": {"sites": {"Au": {"isomer_shift_mm_per_s": null, "quadrupole_splitting_mm_per_s": 0.8, "Vzz_1e21_V_per_m2": 7.52, "asymmetry": 0, "Vzz_axis": "along c"}}}, "ground_state": {"method": "r²SCAN", "program": "our DFT code", "energy_above_hull_meV_per_atom": 109, "magnetic_order": "none"}, "repeats": [{"of": "a Mössbauer calculation", "report": ["Where the record gives no value, any figure that this repeat has for it isn't a value either.", "Mössbauer parameters of ¹⁹⁷Au, by VASP in r²SCAN, for the crystal at rest and without moments. Every atom is held where it was in our DFT code's calculation of the quadrupole splitting.", "Au: quadrupole splitting +1.11 mm/s, from Vzz = +10.4 along c and η = 0.", "The isomer shift isn't repeated, since VASP gives no density at a nucleus.", "Vzz is in 10²¹ V/m², and the splitting is for Q = +547 mb.", "Spin–orbit coupling is left out, which can move the gradients at and beside Hf and Au.", "The number of sites follows from the structure, which the repeat holds, so it isn't checked.", "In our repeats of about 150 crystals, VASP's gradients of over 10²¹ V/m² at Os to Hg differed in size from those of our DFT code by a median 19%, and were the larger four times in five."]}], "notes_on_the_results": {"notes": ["The parameters are for atoms at rest. Velocities are for the γ ray of 77.3 keV. The splitting has the sign of eQVzz, for the ground level's tabulated quadrupole moment Q of +547 mb (Stone, IAEA, INDC(NDS)-0833, 2021).", "At Au the isomer shift comes out as +5.09 mm/s.", "By Löwdin's projections in our DFT code, Au's d orbitals hold 9.59 electrons, and dxy + dx²−y² − (dxz + dyz)/2 − dz² is −0.10, with z along the axis of Vzz. These counts move charge from anions to cations, so they compare only between sites with like neighbours, and to about 0.03 electron. A positive imbalance makes Vzz more positive, but uneven p orbitals, which aren't counted, often outweigh it.", "The isomer shift is against a source in Pt, from the density at the nucleus by a straight line that is fitted to the measured shifts of 12 sites. It misses those by nearly a fifth of their range, so the shift isn't given as a value."]}, "run_times": {"this_property": ["Our DFT code, r²SCAN single point with electric field gradients (4 atoms, 14,400 k-points): 50 s on 4 vCPUs (Intel Xeon).", "Our DFT code, r²SCAN single point with electric field gradients on a coarser k-mesh as a check (4 atoms, 5,780 k-points): 38 s on 4 vCPUs (Intel Xeon).", "Our DFT code, r²SCAN single point (4 atoms, 3,136 k-points): 41 s on 4 vCPUs (Intel Xeon).", "Together these used 8.6 vCPU-minutes."]}}